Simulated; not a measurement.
{"formula": "C12H12O4", "space_group": "P-1", "property": "Bader charges", "method": {"name": "r²SCAN+rVV10, with Bader's analysis of the density", "program": "our DFT code", "known_error": "In our tests on over 100 crystals, our DFT code's and VASP's mean charges of an element differed by 0.01 e in the median, and by about 0.3 e at most, in perchlorates, where our DFT code's match a calculation with all the electrons."}, "notes": ["Sites are numbered by element in the order of the structure's list, and are given only where an element's atoms differ by 0.05 e or more.", "A Bader charge is not an oxidation state: in a salt it's usually smaller, and in an alloy it also counts how the atoms share the space.", "Our own script averages the atoms' charges, and gives any maximum of the density on a bond between two like atoms of a non-metal or metalloid to those atoms.", "The remaining notes are on the crystal's structure and ground state.", "In a crystal of molecules, the gap in r²SCAN+rVV10 was typically 35 to 45% narrower than by G₀W₀ in our tests."], "values": {"mean_charges_e": {"C": 0.32, "H": 0.07, "O": -1.16}, "charges_of_unlike_sites_e": {"C1": 0.02, "C2": 0.02, "C3": 0.43, "C4": 0.48, "C5": 0.49, "C6": -0.03, "C7": 0.01, "C8": 1.59, "C9": -0.01, "C10": -0.03, "C11": -0.05, "C12": 0.92, "H1": 0.11, "H2": 0.12, "H3": 0.05, "H4": 0.05, "H5": 0.02, "H6": 0.02, "H7": 0.03, "H8": 0.04, "H9": 0.05, "H10": 0.12, "H11": 0.09, "H12": 0.09, "O1": -1.15, "O2": -1.25, "O3": -1.12, "O4": -1.12}, "mean_basin_volumes_Å3": {"C": 9.2, "H": 6.2, "O": 15.0}}, "structure": {"cell": {"a": 7.153, "b": 7.231, "c": 10.404, "alpha": 77.01, "beta": 76.12, "gamma": 73.85}, "sites": [["C", "2i", 0.0372, 0.0997, 0.1149], ["C", "2i", 0.053, 0.8745, 0.3765], ["C", "2i", 0.1133, 0.4668, 0.2279], ["C", "2i", 0.1207, 0.0074, 0.6571], ["C", "2i", 0.1287, 0.8969, 0.7844], ["C", "2i", 0.2153, 0.9817, 0.1479], ["C", "2i", 0.227, 0.8706, 0.2763], ["C", "2i", 0.2352, 0.4066, 0.714], ["C", "2i", 0.2684, 0.4776, 0.1016], ["C", "2i", 0.4061, 0.2722, 0.7644], ["C", "2i", 0.4107, 0.7467, 0.3119], ["C", "2i", 0.4331, 0.8325, 0.6578], ["H", "2i", 0.0291, 0.1858, 0.016], ["H", "2i", 0.0597, 0.7855, 0.4749], ["H", "2i", 0.0891, 0.3201, 0.2643], ["H", "2i", 0.1478, 0.5156, 0.3097], ["H", "2i", 0.2207, 0.4418, 0.02], ["H", "2i", 0.2947, 0.6241, 0.0705], ["H", "2i", 0.3486, 0.975, 0.0712], ["H", "2i", 0.4083, 0.3757, 0.1173], ["H", "2i", 0.3764, 0.191, 0.8651], ["H", "2i", 0.3973, 0.6596, 0.4121], ["H", "2i", 0.4444, 0.1101, 0.3359], ["H", "2i", 0.4832, 0.6987, 0.6142], ["O", "2i", 0.0685, 0.4037, 0.807], ["O", "2i", 0.237, 0.5111, 0.604], ["O", "2i", 0.3052, 0.9781, 0.5787], ["O", "2i", 0.3171, 0.7935, 0.7906]], "relaxed_in": "r²SCAN+rVV10", "starting_structure": "a measured one from the Crystallography Open Database"}, "ground_state": {"method": "r²SCAN+rVV10", "program": "our DFT code", "energy_above_hull_meV_per_atom": 235, "magnetic_order": "none"}, "notes_on_the_results": {"notes": ["The remaining notes are on the crystal's structure and ground state.", "Its volume ends 8% smaller than in the measured structure from which it began. The calculation leaves out thermal and zero-point expansion."]}, "run_times": {"this_property": ["Our DFT code, r²SCAN+rVV10 single point with Bader charges (56 atoms, 90 k-points): 35 s on 16 vCPUs (Intel Xeon)."]}}